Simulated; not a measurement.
{"formula": "Gd2AsCl2", "space_group": "P-3m1", "property": "plasma frequency and Fermi velocity", "method": {"name": "r²SCAN+rVV10", "program": "The DFT code and BoltzTraP2 26.3.1", "known_error": "In our tests on 28 metals, its plasma frequencies missed the measured ones by 13% in the median and were mostly too high, most of all in the magnets Fe and FeSn, at 1.7 and 2.6 times the measured."}, "notes": ["BoltzTraP2 interpolated the bands from 231 irreducible k-points. The sums over the Fermi surface are at 300 K, without spin–orbit coupling. The plasma frequency is Drude's, unscreened. All electrons are taken to have one mean free path λ, which isn't calculated. Correlations that make electrons heavier are left out.", "These are the figures of the magnetic order that is given, and can change much with that order.", "The remaining notes are on the crystal's structure and ground state.", "Without a U, r²SCAN+rVV10 can turn an insulating oxide or halide with moments into a metal."], "caution": "The crystal's structure or ground state is in some doubt; see the notes after the results.", "structure": {"cell": {"a": 4.044, "c": 9.243}, "sites": [["Gd", "2d", "1/3", "2/3", 0.1756], ["As", "1a", 0, 0, 0], ["Cl", "2d", "1/3", "2/3", 0.6517]], "relaxed_in": "r²SCAN+rVV10", "starting_structure": "a calculated one, made by putting other elements into a structure from the Materials Project or the Crystallography Open Database and relaxing it with the learned potential PET-OMat"}, "values": {"plasma_frequency_eV": 3.18, "rms_fermi_velocity_1e5_m_per_s": 5.78, "resistivity_times_mean_free_path_1e-16_ohm_m2": 28.4, "lowest_plasma_frequency_eV": 0.36, "highest_plasma_frequency_eV": 3.89, "resistivity_times_mean_free_path_along_best_axis_1e-16_ohm_m2": 19.0, "resistivity_times_mean_free_path_along_worst_axis_1e-16_ohm_m2": null}, "ground_state": {"method": "r²SCAN+rVV10", "program": "dft", "energy_above_hull_meV_per_atom": 0, "magnetic_order": "antiferromagnetic"}, "notes_on_the_results": {"notes": ["The plasma frequency is 3.89 eV in the ab plane and 0.36 along c, with a root mean square of 3.18. On their own k-mesh, these sums have 0.30 states per eV and atom at the Fermi level.", "The resistivity times λ is 19.0 × 10⁻¹⁶ Ω m² in the ab plane and 2300 along c, with a harmonic mean of 28.4. A product of over 999 isn't given as a value, since it is only rough, and the k-mesh's noise can make it far too low.", "The remaining notes are on the crystal's structure and ground state.", "r²SCAN+rVV10 can choose the wrong magnetic order in a metal."]}, "run_times": {"this_property": ["r²SCAN+rVV10 single point with band energies, 5 runs (10 atoms, 441 k-points, spin-polarised): from 16 s (bands at 38 k-points) to 71 s (bands at 320 k-points) on 16 vCPUs (Intel Xeon), summing to 3.8 min.", "BoltzTraP2, band interpolation and Boltzmann transport, 3 runs (10 atoms, 8 bands): from 6 s (38 irreducible k-points) to 7 s (231 irreducible k-points) on 4 vCPUs (AMD EPYC), summing to 19 s.", "Together these used 62 vCPU-minutes."]}}